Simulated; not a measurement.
{"formula": "Cu6OF11", "space_group": "P1", "property": "band gap and magnetic moments under pressure", "method": {"name": "r²SCAN, from cells of slightly less and more volume with the shape and atoms relaxed, at 0 K", "program": "dft", "known_error": "In our tests of r²SCAN on nine mostly stiff crystals without moments, the gap's dE/d ln V was on average 1.0 eV from the measured one and its dE/dP 7 meV per GPa, though a soft crystal's error per GPa can be many times that, and those tests say nothing of a magnet's slopes."}, "notes": ["The remaining notes are on the crystal's structure and ground state.", "r²SCAN can choose the wrong magnetic order, or give one to a crystal that really has none."], "caution": "The crystal's structure or ground state is in some doubt; see the notes after the results.", "structure": {"cell": {"a": 4.556, "b": 4.553, "c": 9.775, "alpha": 89.25, "beta": 83.42, "gamma": 88.6}, "sites": [["Cu", "1a", 0, 0, 0], ["Cu", "1a", -0.0008, 0.9961, 0.3429], ["Cu", "1a", 0.4613, 0.5301, 0.4944], ["Cu", "1a", 0.4943, 0.495, 0.8278], ["Cu", "1a", 0.5017, 0.4969, 0.1662], ["Cu", "1a", 0.9957, 0.9961, 0.6551], ["O", "1a", 0.1879, 0.8314, 0.498], ["F", "1a", 0.2067, 0.8048, 0.8449], ["F", "1a", 0.2086, 0.8015, 0.1845], ["F", "1a", 0.2635, 0.3248, 0.6472], ["F", "1a", 0.2794, 0.3012, 0.3145], ["F", "1a", 0.2887, 0.2987, 0.9854], ["F", "1a", 0.699, 0.6984, 0.6758], ["F", "1a", 0.6982, 0.7156, 0.344], ["F", "1a", 0.714, 0.6984, 0.0159], ["F", "1a", 0.7583, 0.223, 0.4778], ["F", "1a", 0.7849, 0.1893, 0.8152], ["F", "1a", 0.7992, 0.193, 0.1612]], "relaxed_in": "r²SCAN", "starting_structure": "a calculated one from the Materials Project"}, "values": {"gap_slope_with_pressure_meV_per_GPa": -23.1, "gap_slope_with_log_volume_eV": 2.06, "least_direct_gap_slope_with_log_volume_eV": null, "log_moment_slope_with_log_volume": 0.07, "hydrostatic_bulk_modulus_GPa": 89.4}, "ground_state": {"method": "r²SCAN", "program": "dft", "energy_above_hull_meV_per_atom": 39, "band_gap_eV": 0.31, "magnetic_order": "ferrimagnetic", "kind_of_order_is_decided_in_this_method": false}, "notes_on_the_results": {"notes": ["With 1% less and more volume (steps of 0.01 in ln V), and the shape and atoms relaxed, in the same magnetic order, the pressure changes by +0.93 and −0.86 GPa, which is a bulk modulus of 89.4 GPa. Each 1% of volume changes a by 0.41%, b by 0.24% and c by 0.40%, and the angles too.", "The r²SCAN gap changes by −21 meV when squeezed and by +20 meV when stretched, so dE/d ln V is 2.06 eV and dE/dP is −23.1 meV per GPa.", "The least direct gap is given no slope, since the cell folds the bands of a smaller one.", "The integral of the spin density's size, which is 0.32 μB per atom, changes by −0.08% when squeezed and by +0.07% when stretched, so d ln m/d ln V is 0.07. The net moment doesn't change.", "The remaining notes are on the crystal's structure and ground state.", "The magnetic order is undecided, since the lowest states are too close to rank with confidence.", "Without a U, the gap in r²SCAN of a compound with moments on an open d shell can be several times too narrow."]}, "run_times": {"this_property": ["r²SCAN relaxation in a fixed cell, 11 runs (18 atoms, 192 k-points, spin-polarised): from 68 s to 4.2 min (both of those: 5 steps) on 16 vCPUs, summing to 26 min.", "r²SCAN single point with band energies, 3 runs (18 atoms, 192 k-points, spin-polarised): from 81 s to 1.8 min (both of those: bands at 82 k-points) on 16 vCPUs (Intel Xeon), summing to 4.5 min.", "Together these used 8.0 vCPU-hours."]}}